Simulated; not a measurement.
{"material": "amorphous Zr₆₅Ta₂₉Hf₆ oxide", "nominal_atomic_percent": {"Hf": 1.91, "O": 68.2, "Ta": 9.22, "Zr": 20.67}, "how_its_cells_were_made": "The learned potential PET-MAD-S 1.6 cooled 6 melts of about 101 atoms (starting temperature 4000 to 4400 K) at 88 to 97 K/ps, with its pressure corrected to DFT's, to 45% of their starting temperature, and then to 300 K in a few ps. VASP, in r²SCAN+rVV10 without spin, then relaxed each glass's atoms and volume at 0 K. Springs kept the hot anions from pairing. So fast a quench leaves more disorder than a real glass has, and the composition may really crystallise or unmix.", "cell": "Number 2 of 6. One cell's values scatter about the glass's.", "atoms_in_the_cell": {"Hf": 2, "O": 66, "Ta": 8, "Zr": 21}, "structure": {"method": "A learned potential's quench, last relaxed in r²SCAN+rVV10 by our DFT code.", "cubic_cell_side_angstrom": 10.564, "positions_angstrom": {"Hf": [[9.37, 8.56, 4.59], [7.92, 6.3, 7.89]], "O": [[4.96, 9.31, 7.01], [7.15, 0.06, 8.48], [8.82, 2.2, 4.47], [1.52, 6.34, 8.89], [4.06, 3.38, 2.7], [8.31, 7.14, 3.42], [4.75, 6.34, 7.8], [5.52, 4.63, 0.78], [2.97, 7.58, 6.62], [1.27, 10.42, 2.08], [0.46, 8.92, 10.39], [6.53, 4.96, 8.84], [0.33, 9.91, 5.03], [1.05, 1.59, 4.15], [6.46, 1.37, 6.4], [8.77, 9.83, 3.01], [3.73, 0.96, 0.43], [3.83, 6.57, 10.13], [4.81, 8.49, 2.92], [8.53, 10.21, 5.57], [8.35, 5.01, 1.54], [1.52, 2.87, 1.75], [3.63, 0.54, 3.07], [5.12, 9.79, 9.83], [8.69, 8.22, 0.77], [5.86, 5.86, 2.95], [0.32, 7.11, 5.23], [5.43, 4.47, 5.01], [9.32, 1.57, 2.05], [6.1, 2.13, 3.99], [7.17, 2.84, 1.85], [6.26, 10.51, 1.59], [3.14, 10.27, 5.37], [7.57, 5.03, 6.39], [6.75, 2.33, 9.61], [0.22, 6.14, 0.49], [4.21, 1.37, 7.41], [0.29, 0.86, 10.28], [1.69, 4.44, 4.13], [1.42, 3.53, 9.2], [0.55, 8.57, 7.56], [8.72, 2.38, 7.11], [6.06, 7.69, 0.51], [2.29, 8.45, 3.81], [3.41, 6.32, 4.41], [8.48, 0.09, 0.03], [7.04, 8.07, 8.42], [0.88, 2.39, 6.63], [3.82, 2.92, 9.54], [2.57, 8.87, 9.06], [5.49, 7.05, 5.58], [8.62, 5.8, 9.71], [10.05, 0.29, 7.85], [8.07, 7.68, 6.0], [5.87, 9.91, 4.81], [2.14, 0.93, 8.64], [9.98, 5.87, 7.56], [7.67, 4.29, 3.92], [3.32, 8.7, 0.97], [2.56, 6.37, 1.79], [4.29, 4.03, 7.35], [0.06, 7.88, 2.61], [2.2, 5.15, 6.6], [10.31, 5.27, 2.95], [9.26, 3.27, 9.91], [3.32, 2.54, 5.24]], "Ta": [[1.82, 10.28, 3.88], [0.96, 10.03, 8.85], [1.15, 6.87, 6.97], [4.37, 10.11, 1.6], [2.36, 2.91, 3.55], [5.83, 3.91, 2.85], [9.31, 6.71, 1.73], [4.09, 5.57, 6.1]], "Zr": [[1.98, 2.08, 10.55], [4.67, 6.89, 1.61], [4.16, 8.48, 4.91], [10.0, 10.08, 1.3], [2.62, 2.75, 7.43], [8.75, 1.46, 9.03], [6.98, 9.62, 6.69], [1.5, 6.44, 3.52], [9.25, 3.53, 2.76], [10.53, 5.0, 9.35], [4.6, 4.85, 9.28], [7.55, 0.9, 2.92], [4.75, 1.04, 5.38], [7.43, 4.13, 10.47], [10.1, 1.22, 5.86], [7.12, 9.17, 10.21], [7.04, 6.16, 4.71], [4.34, 8.22, 8.51], [7.34, 3.04, 5.74], [5.09, 1.23, 9.18], [1.9, 7.4, 0.08]]}}, "density": {"method": "The volume that VASP's r²SCAN+rVV10 gave after the learned potential's quench.", "known_error": "It was 4% from the measured density (root mean square) in 45 oxide glasses and dense films.", "g_per_cm3": 6.73}, "thermal_conductivity": {"method": "Calculated by the harmonic theory of Allen and Feldman, in r²SCAN+rVV10 without spin, by our plane-wave PAW DFT code. That relaxed the cell's atoms again at its volume, to 0.003 eV/Å, and found its force constants by perturbation theory, at 500 eV and Γ. They were interpolated to 4×4×4 wavevectors, with the long-ranged forces of the Born charges. A mode's diffusivity sums its couplings to the others by the heat flux, and we gave that sum's delta function a Gaussian's standard deviation of 1.2 meV, which is four spacings of the lower half of the modes. The modes have Bose–Einstein statistics, and the structure is frozen at every temperature. Anharmonicity, the long free paths of sound waves, any electrons' heat and a film's interfaces are left out.", "known_error": "It usually reads low, and it failed its check on films. For about 55 bulk oxide glasses at room temperature, it gave a median 0.8 of the measured value, and 0.65 to 1.1 for eight in ten. About a quarter of those were measured as diffusivities, which we multiplied by our own heat capacities. For 19 oxide and nitride films the median was 0.8 too, but that range was 0.5 to 1.6, and it predicted the changes between one laboratory's films no better than assuming none. In–Zn and In–Ga–Zn oxides read 0.45 to 0.75, and no oxide of Hf or Zr could be checked. Other temperatures are nearly unchecked, and the cold values can be much lower still, as Si₃N₄'s was at 100 K.", "cautions": ["Some of these results are doubtful; see the notes after them."], "at_300_k_w_per_m_k": 1.02, "along_x_y_and_z_at_300_k_w_per_m_k": [1.0, 1.01, 1.04], "by_temperature_w_per_m_k": {"100 K": 0.483, "150 K": 0.687, "200 K": 0.836, "250 K": 0.941, "300 K": 1.02, "400 K": 1.11, "500 K": 1.16, "600 K": 1.19}, "notes_on_the_results": {"cautions": ["In this cell, some interpolated modes away from Γ are imaginary, and are left out.", "In this cell, halving or doubling the Gaussian changes the value at 100 K by 11%."]}}, "dielectric_response": {"method": "Perturbation theory in r²SCAN+rVV10 by our DFT code, on a shifted 2×2×2 mesh, with the ions' part from the harmonic modes at Γ. One soft mode can dominate that part in a cell.", "known_error": "These weren't themselves checked against measurements. In 356 oxide cells both constants were a median 2% above those of a method in VASP, whose static constant erred by about 25% against measured oxides. That one was 1.6 to 1.8 times too high for five of nine films with much La or Zr, and only 0.4 to 0.6 of the four highest measured constants, those of Nb₂O₅, SrTa₂O₆, LaLuO₃ and a bismuth borate.", "electronic_dielectric_constant": 4.83, "static_dielectric_constant": 24.6, "mean_born_charges_e": {"Hf": 5.18, "O": -2.59, "Ta": 6.19, "Zr": 5.28}}, "run_times": ["r²SCAN+rVV10 relaxation, perturbation theory with a field and Allen–Feldman sums in our DFT code (97 atoms): 597 s on 16 vCPUs (AMD EPYC)."]}